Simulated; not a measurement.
{"step": "AlH(N(CH3)2)2* → Al(N(CH3)2)2* + H*", "face": "Al₃Ta(110)", "about": "Part of a network of reactions for the thermal atomic layer deposition of Al3Ta on itself. The slab was cut from the crystal at rev-vdW-DF2's lattice (a = 3.846, c = 8.550 Å), and is 8.1 Å thick, with its lowest 57% of atoms held and Al outermost. In rev-vdW-DF2 it had the lowest surface energy of 23 endings of 9 low-index faces that aren't polar, each in its smallest cell, at chemical potentials midway between those of the film's equilibria with its two neighbouring solids. In rev-vdW-DF2's tests of this slab with Cl, CO and an adatom, a finer k-mesh than the energies' moved an energy of adsorption by up to 0.01 eV (0.7%), a wider cell (where the site was the same) by 0.01 eV (0.6%), and more held layers by 0.04 eV (2.3%), where the percentages are of those energies' mean size.", "method": "Plane-wave PAW DFT in our DFT code. rev-vdW-DF2 made the structures and vibrations, from starts that learned potentials proposed, and r²SCAN+rVV10, optB88-vdW and RPBE are single points on those structures. optB88-vdW is close kin to rev-vdW-DF2, so their agreement shows little, and RPBE has no dispersion, so it binds large fragments too weakly. A star marks what is adsorbed. Each fragment is alone in its cell on a clean face, where a film that grows is crowded and rough. Energies are electronic, with no zero-point energy unless they say so. The slab is Al66Ta18, with its lowest 48 atoms held, in a cell of 1.40 nm² by 25 Å, with a dipole correction. Its k-mesh is 2×2 shifted for structures and 3×3 for energies, which are extrapolated from a Gaussian smearing of 0.2 eV. Each energy had a search for lower electronic states. rev-vdW-DF2's also tested for a magnet, and the other methods have spin only where it found one. Wavenumbers are with the slab held still, so by the reduced mass the stretch of a bond to one of its atoms is too low, by up to about half where that atom is much the lighter. Reactants and products are each at their lowest found, and apart, from runs that aren't among those timed here. Free molecules and solids were relaxed in rev-vdW-DF2 too, in cells and meshes of their own, and each method has one cutoff for them and the slab. Atoms count as bonded within 1.22 times the sum of their covalent radii plus 0.1 Å, and hollows of different stacking aren't told apart.", "search": "The learned potential PET-MAD began 18 scans and 40 guesses with the bonds half made, and refined the lowest, which it also tried at 24 other places. Another learned potential climbed from 32 copies of the lowest tops. DFT tried 2 of the lowest paths, and a lower one may exist. Moves between sites and conformers are taken to be faster than the step. One calculator jumped between all these structures, which is the likely cause of any warning on its trajectory's energy.", "known_errors": ["Against 15 barriers of small molecules on Ru, Rh, Ir and NiAl, derived from measurements (three are those of functionals that match molecular beams, one of them RPBE), the mean absolute error was 0.41 eV (46% of the mean size) in rev-vdW-DF2, 0.50 (55%) in r²SCAN+rVV10, 0.35 (39%) in optB88-vdW and 0.16 (18%) in RPBE. On average rev-vdW-DF2 put the 7 from the gas 0.56 eV (77%) too low, the 5 splittings on the surface 0.29 eV (31%) too low and the 3 recombinations 0.28 eV (22%) too high. In rev-vdW-DF2, 29 differences between them of over 0.2 eV (0.87 on average) were 58% off, and 86% had the right sign. So rev-vdW-DF2 missed our pass mark (0.2 eV and 25%, with differences under 50% off and 85% right in sign). RPBE met it. Trends between faces are barely tested. No measured case had a halogen, a precursor or a large ligand, or was on Mo or a silicide.", "In all 26 whole reactions that were checked against tabulated enthalpies (of metal halides, carbonyls and RuO₄), all four methods put the way from the gaseous precursor to the film too far uphill, by a mean 1.6 to 1.9 eV a molecule (47% to 57% of the mean size). Their spread doesn't show this error, and how it's shared among the steps is unknown.", "A random 162 steps were searched again on PET-MAD alone, about three times as hard and from another seed. In rev-vdW-DF2 its top was over 0.1 eV lower (about 14% of a typical barrier) in 24, and that much higher in 11. Only 10 of the lower ones were converged saddles that lead to the products, and those were at most 0.5 eV lower.", "As a test of the program alone, VASP made r²SCAN+rVV10 single points on the same structures for 1099 steps of smaller fragments without spin. Its barriers differed from our DFT code's by a mean 0.004 eV (0.6% of their mean size), and by at most 0.03."], "outcome": "In DFT a rough band between a minimum of the reactants and one of the products showed no saddle above both, so the top is the highest minimum on it.", "top_above_the_reactants_eV": {"rev-vdW-DF2": 0.72, "r²SCAN+rVV10": 0.79, "optB88-vdW": 0.74, "RPBE": 0.67, "range": "0.12 eV, 16% of their mean size (0.07 eV without RPBE)"}, "top_above_the_free_molecule_eV": {"rev-vdW-DF2": -2.31, "r²SCAN+rVV10": -2.52, "optB88-vdW": -2.27, "RPBE": -1.04, "range": "1.48 eV, 73% of their mean size (0.25 eV without RPBE)", "signs": "agree"}, "reaction_energy_eV": {"rev-vdW-DF2": 0.78, "r²SCAN+rVV10": 0.86, "optB88-vdW": 0.8, "RPBE": 0.7, "range": "0.16 eV, 20% of their mean size (0.08 eV without RPBE)", "signs": "agree"}, "rates": {"about": "By transition-state theory, at kT/h over the highest in free energy of the top and the two sides, with no tunnelling, diffusion or count of equivalent paths. Where two fragments meet, a constant is per site, and is to be multiplied by both coverages. The adsorbate's atoms vibrate harmonically on a rigid slab, with imaginary modes and those under 50 cm⁻¹ raised to that, which understates the entropy of what is loosely bound.", "°C": [200, 300, 400], "forward": {"rev-vdW-DF2_zero_point_change_to_the_top_eV": -0.07, "rev-vdW-DF2_prefactor_over_the_top_at_300_°C_per_s": "5.8e+13", "log10_rate_constant_per_s": {"rev-vdW-DF2": [5.9, 7.4, 8.4], "r²SCAN+rVV10": [5.1, 6.7, 7.8], "optB88-vdW": [5.7, 7.2, 8.3], "RPBE": [6.7, 8.1, 9.0], "range": [1.6, 1.4, 1.2], "range_without_RPBE": [0.8, 0.7, 0.6]}}, "backward": "In every method its free energy only falls, so it's at the theory's ceiling of kT/h, about 1e13 per s.", "from_the_gas": {"about": "Of an ideal gas that is trapped at every collision, and then either leaves or takes this step, on 15 sites a nm².", "collisions_per_site_and_s_at_10_Pa": [7500.0, 6800.0, 6300.0], "log10_chance_per_collision": {"rev-vdW-DF2": [0.0, 0.0, 0.0], "r²SCAN+rVV10": [0.0, 0.0, 0.0], "optB88-vdW": [0.0, 0.0, 0.0], "RPBE": [0.0, 0.0, 0.0], "range": [0.0, 0.0, 0.0], "range_without_RPBE": [0.0, 0.0, 0.0]}}}, "in_rev-vdW-DF2": {"apart": {"AlH(N(CH3)2)2*": "Al to 3 Al and 1 Ta; N to 1 Al (×2); H to 1 Al", "Al(N(CH3)2)2*": "Al to 4 Al and 1 Ta; N to 1 Al (×2)", "H*": "H to 2 Al"}, "along_the_path": {"before": {"eV_against_the_top_on_the_structures_mesh": -0.69, "parting_Al1–H20_Å": 1.76, "bonded": "Al to 3 Al and 1 Ta; N to 1 Al (×2); H to 1 Al"}, "top": {"eV_against_the_top_on_the_structures_mesh": 0.0, "parting_Al1–H20_Å": 3.19, "bonded": "Al to 4 Al and 1 Ta; N to 1 Al (×2); H to 2 Al"}, "after": {"eV_against_the_top_on_the_structures_mesh": 0.0, "parting_Al1–H20_Å": 3.19, "bonded": "Al to 4 Al and 1 Ta; N to 1 Al (×2); H to 2 Al"}}, "at_the_top": {"bonds_to_the_slab_Å": {"Al1–Ta(s)": [2.59], "Al1–Al(s)": [2.77, 2.78, 2.89, 2.89], "N6–Al(s)": [2.13], "N15–Al(s)": [2.15], "H20–Al(s)": [1.8, 1.88]}, "own_bonds_Å": {"Al1–N6": 1.95, "C2–N6": 1.48, "N6–C7": 1.48, "Al1–N15": 1.94, "C11–N15": 1.48, "N15–C16": 1.48}, "bader_charge_e": "not given, as its basins were doubtful", "work_function_eV": {"clean": 4.01, "with_it": 3.18}, "d_band_centre_of_the_bonded_atoms_when_clean_eV": 0.47, "largest_move_of_a_slab_atom_Å": 0.2, "wavenumbers_cm-1": "69 85 88 101 117 142 175 185 196 223 231 237 246 260 279 327 373 399 416 504 531 544 611 885 887 1017 1019 1072 1072 1091 1093 1121 1133 1134 1204 1205 1382 1383 1408 1410 1413 1416 1430 1432 1437 1439 1452 1455 2888 2888 2892 2896 2939 2940 2951 2951 2968 2976 2981 3006", "structure_Å": "Al1 0.00 0.00 1.29; C2 -2.33 0.93 2.82; H3 -3.01 1.78 2.97; H4 -2.11 0.48 3.80; H5 -2.85 0.18 2.21; N6 -1.09 1.37 2.15; C7 -0.40 2.35 3.02; H8 0.53 2.70 2.55; H9 -0.16 1.91 4.00; H10 -1.05 3.23 3.18; C11 0.47 -2.28 3.09; H12 0.27 -1.80 4.07; H13 1.13 -3.15 3.27; H14 -0.48 -2.65 2.68; N15 1.12 -1.33 2.16; C16 2.36 -0.82 2.77; H17 2.16 -0.32 3.74; H18 2.85 -0.10 2.10; H19 3.07 -1.65 2.96; H20 -2.65 -1.78 1.24; Ta(s) 0.00 -0.03 -1.30; Al(s) 1.40 -2.14 0.20; Al(s) -1.39 2.12 0.17; Al(s) -1.41 -2.17 0.00; Al(s) 1.42 2.13 -0.06; Al(s) -4.05 -2.15 0.05"}}, "notes": ["Another path has a saddle in rev-vdW-DF2, at +0.03 eV from this top.", "No barrier was sought between the gas and its adsorbed state.", "In rev-vdW-DF2, r²SCAN+rVV10, optB88-vdW, RPBE the top lies below the reactants or the products, so the barrier is only the rise to the higher of those."], "run_times": ["a search for a fragment's poses with the learned potential PET-MAD (104 atoms): 729 s on 16 vCPUs (AMD EPYC).", "a search for a step's saddles with the learned potential PET-MAD (104 atoms): 902 s on 16 vCPUs (Intel Xeon).", "rev-vdW-DF2 search for a saddle and its ends in our DFT code, with the learned potential PET-MAD choosing the steps (104 atoms): 1,608 s on 16 vCPUs (Intel Xeon).", "rev-vdW-DF2 relaxation of a slab in our DFT code (84 atoms): 35 s on 16 vCPUs (AMD EPYC).", "rev-vdW-DF2 single point on a slab in our DFT code, with a search for lower electronic states, 3 runs (84 to 104 atoms): 18 to 240 s each on 16 vCPUs (AMD EPYC).", "r²SCAN+rVV10 single point on a slab in our DFT code, with a search for lower electronic states, 2 runs (84 to 104 atoms): 126 to 228 s each on 16 vCPUs (AMD EPYC, Intel Xeon).", "optB88-vdW single point on a slab in our DFT code, with a search for lower electronic states, 2 runs (84 to 104 atoms): 29 to 81 s each on 16 vCPUs (AMD EPYC, Intel Xeon).", "RPBE single point on a slab in our DFT code, with a search for lower electronic states, 2 runs (84 to 104 atoms): 28 to 124 s each on 16 vCPUs (AMD EPYC, Intel Xeon).", "searches for saddles and their ends with a learned potential, and not DFT (104 atoms): 19 s on one shared H100.", "rev-vdW-DF2 force constants of an adsorbate by finite differences in our DFT code, 4 runs (104 atoms): 436 to 1,115 s each on 16 vCPUs (AMD EPYC, Intel Xeon)."]}